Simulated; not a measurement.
{"formula": "BaFe2(P2O7)F2", "space_group": "Pmmn", "property": "effective masses", "method": {"name": "r²SCAN+U without spin–orbit coupling or phonons, as the bare bands' conductivity masses, averaged over each edge's carriers at 300 K", "program": "The DFT code and BoltzTraP2 26.3.1"}, "notes": ["A carrier's mass is the harmonic mean over directions.", "The distance to the next band is the least at one k-point, among the states within 0.1 eV of the edge.", "The moments are held in their order, which a real crystal may have lost at 300 K. Another order, even of nearly the same energy, can halve or double a heavy mass.", "Values are capped at 50 mₑ. A heavier mass is only rough, and the interpolation's noise can make it far too light.", "These masses can depend strongly on the U, and with the same U two codes differed by a quarter in one of our tests. Real carriers in such a crystal may hop as small polarons, which are left out.", "The remaining notes are on the crystal's structure and ground state.", "In our tests on oxides, the gap in r²SCAN with a U missed measured ones by 0.5 eV on average, and was about as often too wide as too narrow.", "r²SCAN+U can choose the wrong magnetic order, or give one to a crystal that really has none."], "caution": "Some of these results are doubtful; see the notes after them.", "values": {"electron_mass_mₑ": 15, "electron_masses_by_direction_mₑ": {"along a": 7.7, "along b": 25, "along c": 40}, "electron_density_of_states_mass_mₑ": 8.3, "effective_density_of_conduction_states_at_300_K_per_cm3": 6e+20, "distance_to_the_next_conduction_band_of_its_spin_eV": 0.0, "hole_mass_mₑ": "over 50", "hole_masses_by_direction_mₑ": {"along a": 28, "along c": "over 50", "along b": "over 50"}, "hole_density_of_states_mass_mₑ": 34, "effective_density_of_valence_states_at_300_K_per_cm3": 5e+21, "distance_to_the_next_valence_band_of_its_spin_eV": 0.0}, "structure": {"origin_choice": 2, "cell": {"a": 6.889, "b": 11.847, "c": 4.596}, "sites": [["Ba", "2a", 0.25, 0.25, 0.3911], ["Fe", "4c", 0, 0, 0], ["P", "4e", 0.25, 0.6257, 0.5134], ["O", "2b", 0.25, 0.75, 0.3705], ["O", "4e", 0.25, 0.5476, 0.252], ["O", "8g", 0.0657, 0.6166, 0.6924], ["F", "4e", 0.25, 0.1135, 0.8688]], "relaxed_in": "r²SCAN+U (U = 2.5 eV on Fe)", "starting_structure": "a measured one from the Crystallography Open Database"}, "ground_state": {"method": "r²SCAN+U", "program": "dft", "energy_above_hull_meV_per_atom": 0, "magnetic_order": "antiferromagnetic"}, "notes_on_the_results": {"notes": ["Holes: 28.3 mₑ along a, 7900 along c and 8600 along b, with a harmonic mean of 84. Their density-of-states mass, with all bands and valleys, is 34.2 mₑ. Two bands of one spin meet at the edge.", "The magnetic cell is twice as large as the crystal's primitive cell. That folds the bands, so the next band can be the same one, brought from another wavevector.", "The interpolation failed our checks on a uniform k-mesh of 72 points, so these masses are from one of 200, with any finer points near the band edges."], "on_the_method": {"known_error": "We have no test on magnets or on bands as narrow as its electrons' and holes', whose masses depend strongly on the functional and the U, and whose real carriers often hop as small polarons."}}, "run_times": {"this_property": ["r²SCAN+U single point with band energies, 10 runs (56 atoms, 48 k-points, spin-polarised): from 98 s (bands at 20 k-points) to 20 min (bands at 320 k-points) on 16 vCPUs, summing to 78 min.", "BoltzTraP2, band interpolation and Boltzmann transport, 2 runs (56 atoms, 20 bands): 5 s (65 irreducible k-points) and 5 s (367 irreducible k-points) on 4 vCPUs (AMD EPYC).", "Together these used 21 vCPU-hours."]}}